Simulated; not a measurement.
{"formula": "YNiGa5", "space_group": "P4/mmm", "property": "optical response and colour of a metal", "method": {"name": "r²SCAN", "program": "dft", "known_error": "In our tests on 21 metals, its reflectance near 633 nm missed the measured one by 4 percentage points in the median, but by 19 to 28 in copper, TiN and AuAl₂, and in an earlier test by 38 in VN."}, "notes": ["The spectrum is that of independent particles, without local fields or spin–orbit coupling. The free electrons' damping isn't calculated, but taken as 0.1 eV. The transitions between bands are smeared by 0.1 eV, and their lifetimes, which would smooth peaks and dips, are left out.", "A reflectance is a flat surface's at normal incidence, and the colour is that of its mirror reflection in daylight. They and ε are means over polarisations. The film is free-standing and has that mean ε, and the sunlight is AM1.5G. The sphere is far smaller than the wavelength, and a value for a range is a mean over photon energy. The dip is the lowest clear local minimum from 390 to 750 nm, and its place is only rough.", "The lowest plasmon is taken as the first energy at which ε₁ rises through zero with an ε₂ under 2, or under 5 if that zero is sharp. The strongest peak of energy loss can lie far higher. Over 8 eV ε₁ often grazes zero, so the plasmon can be many eV wide, and another zero could have counted. Its energy hasn't been tested against measurement."], "structure": {"cell": {"a": 4.224, "c": 6.738}, "sites": [["Y", "1a", 0, 0, 0], ["Ni", "1b", 0, 0, 0.5], ["Ga", "1c", 0.5, 0.5, 0], ["Ga", "4i", 0, 0.5, 0.3088]], "relaxed_in": "r²SCAN", "starting_structure": "a calculated one from the Open Quantum Materials Database"}, "values": {"unscreened_plasma_energy_of_free_electrons_eV": 5.87, "least_unscreened_plasma_energy_over_polarisations_eV": 4.51, "polarisation_of_plasmon_and_onset": "across c", "lowest_plasmon_eV": 14.66, "interband_onset_eV": null, "reflectance_percent": {"450 nm": 62, "550 nm": 61, "633 nm": 58, "650 nm": 58}, "permittivity_at_633_nm": {"ε1": 1.5, "ε2": 28}, "dip_in_reflectance": {"wavelength_nm": 700, "reflectance_percent": 58}, "interband_ε2": {"0.5 eV": 42, "0.75 eV": 31, "1 eV": 30, "1.25 eV": 27, "1.5 eV": 27, "2 eV": 28, "3 eV": 17, "5 eV": 7.0}, "colour_CIELAB": {"L*": 82, "a*": -2, "b*": -2, "C*": 2}, "sunlight_absorbed_by_an_opaque_piece_percent": 35, "daylight_through_a_10_nm_film_percent": 14, "width_of_hyperbolic_range_eV": 0.0, "absorption_of_a_small_sphere_in_water_um2_per_um3": {"400 to 700 nm": 11, "700 to 1350 nm": 4.8}, "mean_interband_ε2_from_800_to_2500_nm": 30}, "ground_state": {"method": "r²SCAN", "program": "dft", "energy_above_hull_meV_per_atom": 23, "magnetic_order": "none"}, "notes_on_the_results": {"notes": ["The free electrons' plasma energy is 5.87 eV (6.4 across c and 4.5 along c). The plasmon is given for light polarised across c, where the crystal conducts best. With the transitions between bands, the lowest plasmon lies at 14.66 eV, where that polarisation's ε₁ rises through zero and ε₂, with the free electrons' part, is 0.31.", "For light polarised across c, the ε₂ of the transitions between bands is already over 1 at 0.3 eV, the lowest energy that is looked at, so no onset is given. A clear window, in which it stays under 1 just above the plasmon, is looked for only where the plasmon lies under 5 eV.", "At 633 nm, by axis, ε is −0.48 + 23i across c and 5.5 + 38i along c. Depending on the polarisation, it reflects 56% across c and 62% along c, a contrast of 5 points by the unrounded values.", "The absorption of a small sphere of it in water has no strong, clear peak between 0.5 and 5 eV, but rises to 74 μm² per μm³ by 5 eV. The sphere's plasmon needs ε₁ near −3.5 and a small ε₂.", "From 0.84 eV to 2.15 eV, ε₁ is negative for one polarisation and positive for another. But to count as hyperbolic it has to be larger in size than ε₂ in both, and no such range is 0.05 eV wide. Within that stretch it comes nearest at 1.28 eV, where ε is −14 + 25i across c and 11 + 37i along c."]}, "run_times": {"this_property": ["r²SCAN single point with independent-particle optics (7 atoms, 500 k-points, 96 bands, k·p interpolation between the k-points): 57 s on 4 vCPUs (AMD EPYC)."]}}